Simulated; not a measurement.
{"formula": "LiPbMnCl6", "space_group": "P-31c", "property": "band gap", "method": {"name": "HSE06, without phonons or spin–orbit coupling", "program": "The DFT code, with its own PAW data", "known_error": "In our tests on 44 magnetic insulators of 3d metals, HSE06 missed the measured gap, mostly an edge of absorption, by 0.7 eV on average, and was usually too wide."}, "notes": ["Spin–orbit coupling, which is left out, may narrow or close this gap.", "In our tests on 186 insulators with lead, it took 0.3 eV off the gap in the median, and up to 1.4.", "HSE06 can hold up moments and open a false gap in a compound that is really a metal, as many with one d electron or a mixed valence are.", "HSE06 with spin–orbit coupling isn't set up here for magnets.", "The remaining notes are on the crystal's structure and ground state.", "r²SCAN+U can choose the wrong magnetic order, or give one to a crystal that really has none."], "caution": "The crystal's structure or ground state is in some doubt; see the notes after the results.", "structure": {"cell": {"a": 6.433, "c": 12.224}, "sites": [["Li", "2c", "1/3", "2/3", 0.25], ["Pb", "2b", 0, 0, 0], ["Mn", "2d", "2/3", "1/3", 0.25], ["Cl", "12i", 0.0137, 0.3682, 0.6361]], "relaxed_in": "r²SCAN+U (U = 1.7 eV on Mn)", "starting_structure": "a calculated one from the Alexandria database"}, "values": {"band_gap_eV": 0.56, "gap_type": null, "least_direct_gap_eV": null, "band_gap_with_spin_orbit_eV": null, "sizes_of_the_largest_moments_within_atomic_spheres_μB": {"Mn": 4.04}}, "ground_state": {"method": "r²SCAN+U", "program": "dft", "energy_above_hull_meV_per_atom": 43, "band_gap_eV": 0.0, "band_gap_with_spin_orbit_eV": 0.0, "magnetic_order": "ferromagnetic"}, "notes_on_the_results": {"notes": ["By itself the majority spin has a gap of 0.56 eV, and the minority spin one of 3.95.", "The band edges were sought over the whole zone, but the least direct gap wasn't.", "HSE06's state is the lowest that the DFT code found in a search among other orbitals, spin states and valences, in the ground state's cell and magnetic order.", "It lies 12 meV per atom below the state that HSE06 reaches without a search, which has no gap.", "Its electrons have less symmetry than the structure, which wasn't relaxed in that state.", "A distortion would probably widen the gap.", "The search can miss a lower state, and doesn't try orders of the charges or orbitals that need a larger cell.", "The gap is from a k-mesh of 48 points, and changes by under 1% on one of 144.", "The structure was relaxed as a metal's, since r²SCAN+U leaves it no gap.", "The remaining notes are on the crystal's structure and ground state.", "The Mn ions lie on a symmetry axis and, by a rough count from the net moment, may have their d level partly filled. Uniform strains that split it led to no clearly lower state, but no run started from a Jahn–Teller distortion that alternates from ion to ion. So r²SCAN+U could have missed a gap that needs such a distortion, or an order of the orbitals or charges.", "The crystal comes out as a metal with its U, which suits insulators: a U favours moments, and an order of charges or orbitals that would open a gap can be missed."]}, "run_times": {"this_property": ["HSE06 single point (18 atoms, 48 k-points, spin-polarised): 24 s on 16 vCPUs (Intel Xeon).", "HSE06 search for a lower state of the electrons (18 atoms, 48 k-points, spin-polarised): 17 min on 16 vCPUs (Intel Xeon).", "HSE06 single point with a search for the band edges (18 atoms, 48 k-points, spin-polarised): 61 s on 16 vCPUs (Intel Xeon).", "HSE06 single point with a search for the band edges, on a denser k-mesh (18 atoms, 144 k-points, spin-polarised): 3.5 min on 16 vCPUs (Intel Xeon).", "Together these used 5.8 vCPU-hours."]}}